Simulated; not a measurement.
{"formula": "Be2SnGeP4", "space_group": "I-4", "property": "Seebeck coefficient against doping and temperature", "of": {"carriers": "holes"}, "method": {"name": "Boltzmann equation at a constant relaxation time, on HSE06's bands with spin–orbit coupling, as our own script fitted them to its levels and r²SCAN's", "program": "The DFT code and BoltzTraP2 26.3.1"}, "notes": ["BoltzTraP2 interpolated the bands from 416 k-points that symmetry leaves distinct, and misses further points near the edges by about 1 meV.", "Each mass is that of one parabolic band with as many holes and the same conductivity or Seebeck coefficient.", "The values without an axis are for grains of all orientations side by side.", "While one sign of carrier conducts, the coefficient depends on how the relaxation time changes with energy, and not on its length. The second set of values has scattering in proportion to the density of states, which in doped crystals missed measurements by more, nearly always falling short, and sometimes had the wrong sign.", "Doping only moves the Fermi level in the static crystal's bands, which is crude at 10²¹ per cm³. Phonon drag and polarons are left out, and whether the crystal can be so doped or so heated isn't calculated.", "The remaining notes are on the crystal's structure and ground state.", "The gap in r²SCAN is typically 20 to 30% too narrow, by our tests."], "caution": "Some of these results are doubtful; see the notes after them.", "values": {"net_doping_per_cm3": [1e+18, 1e+19, 1e+20, 1e+21], "seebeck_coefficient_microvolt_per_K": {"300 K": [442, 259, 115, 41], "600 K": [574, 379, 202, 77], "900 K": [647, 450, 261, 110]}, "seebeck_coefficient_with_scattering_by_density_of_states_microvolt_per_K": {"300 K": [318, 150, 56, 23], "600 K": [462, 271, 119, 43], "900 K": [544, 349, 174, 64]}, "seebeck_coefficient_by_axis_microvolt_per_K": {"a": {"300 K": [444, 261, 115, 40], "600 K": [573, 378, 199, 77], "900 K": [645, 447, 259, 109]}, "c": {"300 K": [438, 255, 117, 41], "600 K": [576, 381, 206, 78], "900 K": [651, 454, 266, 110]}}, "conductivity_over_relaxation_time_1e18_per_ohm_m_s": {"300 K": [0.075, 0.73, 6.8, 60], "600 K": [0.068, 0.67, 6.5, 59], "900 K": [0.064, 0.64, 6.2, 58]}, "conductivity_over_relaxation_time_by_axis_1e18_per_ohm_m_s": {"a": {"300 K": [0.078, 0.76, 7.2, 60], "600 K": [0.071, 0.7, 6.8, 60], "900 K": [0.066, 0.66, 6.5, 59]}, "c": {"300 K": [0.069, 0.66, 6.0, 58], "600 K": [0.061, 0.61, 5.9, 57], "900 K": [0.059, 0.59, 5.8, 56]}}, "undoped_seebeck_coefficient_microvolt_per_K": {"900 K": 104}, "undoped_seebeck_coefficient_with_scattering_by_density_of_states_microvolt_per_K": {"900 K": 134}, "undoped_seebeck_coefficient_by_axis_microvolt_per_K": {"a": {"900 K": -27}, "c": {"900 K": 552}}, "undoped_conductivity_over_relaxation_time_1e18_per_ohm_m_s": {"900 K": 0.00041}, "undoped_conductivity_over_relaxation_time_by_axis_1e18_per_ohm_m_s": {"a": {"900 K": 0.00048}, "c": {"900 K": 0.00028}}, "undoped_carriers_of_each_sign_per_cm3": {"900 K": 3600000000000000.0}, "fermi_level_below_the_valence_band_top_eV": {"300 K": [-0.05, 0.01, 0.11, 0.35], "600 K": [-0.18, -0.06, 0.08, 0.34], "900 K": [-0.35, -0.17, 0.03, 0.32]}, "conductivity_mass_in_electron_masses": {"300 K": [0.38, 0.39, 0.42, 0.47], "600 K": [0.42, 0.42, 0.43, 0.48], "900 K": [0.44, 0.44, 0.45, 0.49]}, "seebeck_mass_in_electron_masses": {"300 K": [0.67, 0.73, 0.92, 1.4], "600 K": [0.93, 0.95, 1.0, 1.3], "900 K": [1.1, 1.1, 1.2, 1.3]}, "highest_power_factor_over_relaxation_time_1e10_W_per_m_K2_s": {"300 K": 11, "600 K": 36, "900 K": 70}, "doping_at_that_power_factor_per_cm3": {"300 K": 6e+20, "600 K": 7e+20, "900 K": 9e+20}, "seebeck_coefficient_at_that_power_factor_microvolt_per_K": {"300 K": 56, "600 K": 96, "900 K": 116}, "with_a_coefficient_of_at_least_100_microvolt_per_K": {"highest_power_factor_over_relaxation_time_1e10_W_per_m_K2_s": {"300 K": 9.3, "600 K": 36}, "doping_at_that_power_factor_per_cm3": {"300 K": 1e+20, "600 K": 6e+20}, "seebeck_coefficient_at_that_power_factor_microvolt_per_K": {"300 K": 102, "600 K": 102}}, "gap_of_these_bands_eV": 1.59}, "structure": {"cell": {"a": 5.298, "c": 10.646}, "sites": [["Be", "2a", 0, 0, 0], ["Be", "2c", 0, 0.5, 0.25], ["Sn", "2b", 0, 0, 0.5], ["Ge", "2d", 0, 0.5, 0.75], ["P", "8g", 0.2121, 0.235, 0.1302]], "relaxed_in": "r²SCAN", "starting_structure": "a calculated one from the Open Quantum Materials Database"}, "ground_state": {"method": "r²SCAN", "program": "dft", "energy_above_hull_meV_per_atom": 15, "magnetic_order": "none"}, "notes_on_the_results": {"notes": ["The bands are r²SCAN's, corrected by a fit to HSE06's own levels at 52 k-points. Near the edges the fit misses a point that is left out of it by about 6 meV, on average.", "The bands have a gap of 1.59 eV, against a gap of 1.14 eV in r²SCAN with spin–orbit coupling.", "Within 0.3 eV of their top, the valence bands have maxima at Γ (one valley), at Γ (one valley, 0.06 eV lower) and at Γ (one valley, 0.22 eV lower).", "The undoped values hang on the gap, and the coefficient above all on the assumption that electrons and holes have the same relaxation time. At 900 K they hold only for a perfect crystal, since a real one's defects can outnumber so few carriers. At 300 and 600 K the gap is too wide for the sums to give them.", "The highest power factor is sought among the dopings of 10¹⁷ to 10²¹ per cm³ that give the coefficient the carriers' own sign, and leave the Fermi level within 0.5 eV of the gap. At 300 and 600 K its coefficient is under 100 μV/K in size, so the carriers' own conduction of heat would leave a poor thermoelectric."], "on_the_method": {"known_error": "In our only tests with gaps over 1 eV in r²SCAN, on three oxides and TiCoSb, whose gaps reach 2.2 eV, it fell short of all 14 measured coefficients, typically by a third."}}, "run_times": {"this_property": ["r²SCAN+SOC single point with band energies, 6 runs (8 atoms, 75 k-points): from 8 s (bands at 15 k-points) to 26 s (bands at 114 k-points) on 16 vCPUs (AMD EPYC), summing to 1.8 min.", "r²SCAN+SOC single point with band energies (8 atoms, 75 k-points, bands at 14 k-points): 28 s on 4 vCPUs (AMD EPYC).", "Gaussian-process model of a hybrid's correction to the bands, 3 runs: 4 s each on 4 vCPUs (AMD EPYC), summing to 12 s.", "HSE06+SOC single point with band energies, 2 runs (8 atoms, 4×4×4 k-mesh, light settings): 2.0 min (bands at 17 k-points) and 2.5 min (bands at 21 k-points) on 16 vCPUs (AMD EPYC).", "BoltzTraP2, band interpolation and Boltzmann transport (8 atoms, 16 bands, 416 irreducible k-points): 29 s on 4 vCPUs (AMD EPYC).", "BoltzTraP2, band interpolation and search for valleys (8 atoms, 16 bands, 416 irreducible k-points): 37 s on 4 vCPUs (AMD EPYC).", "Together these used 1.8 vCPU-hours."]}}